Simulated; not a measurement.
{"formula": "Cu2GeO3", "space_group": "Imm2", "property": "Seebeck coefficient against doping and temperature", "of": {"carriers": "electrons"}, "method": {"name": "Boltzmann equation at a constant relaxation time, on r²SCAN's bands with spin–orbit coupling", "program": "The DFT code and BoltzTraP2 26.3.1", "known_error": "In our tests on six undoped semimetals at 300 K, it had the wrong sign in four, and missed the measured coefficients by 9 to 177 μV/K. In later tests with the DFT code on ScAs and WSi₂, whose bands overlap by over 1 eV, it had the right signs, and missed their small coefficients by up to 7 μV/K. In our tests on 18 doped crystals with gaps under 1 eV in r²SCAN, it missed 76 measured coefficients by 24 μV/K in the median, and nine in ten by under 100."}, "notes": ["BoltzTraP2 interpolated the bands from 211 k-points that symmetry leaves distinct, and misses further points near the edges by about 1 meV.", "The undoped values hang on the gap, and the coefficient above all on the assumption that electrons and holes have the same relaxation time.", "Each mass is that of one parabolic band with as many electrons and the same conductivity or Seebeck coefficient. Those are of the electrons alone, and count the undoped crystal's own among them.", "The values without an axis are for grains of all orientations side by side.", "While one sign of carrier conducts, the coefficient depends on how the relaxation time changes with energy, and not on its length. The second set of values has scattering in proportion to the density of states, which in doped crystals missed measurements by more, nearly always falling short, and sometimes had the wrong sign.", "Doping only moves the Fermi level in the static crystal's bands, which is crude at 10²¹ per cm³. Phonon drag and polarons are left out, and whether the crystal can be so doped or so heated isn't calculated.", "The remaining notes are on the crystal's structure and ground state.", "r²SCAN binds monovalent Cu in oxides too weakly against divalent Cu and the metal, by about 0.1 eV for each Cu atom in our test against measurement. So it makes Cu₂O unstable against CuO and Cu, though the real one is stable.", "r²SCAN puts Cu's and Ag's filled d levels too high, so such a compound's gap is typically 0.8 to 1.5 eV too narrow, and can close."], "caution": "Some of these results are doubtful; see the notes after them.", "values": {"net_doping_per_cm3": [1e+18, 1e+19, 1e+20, 1e+21], "seebeck_coefficient_microvolt_per_K": {"300 K": [-79, -86, -55, null], "600 K": [-82, -85, -90, null], "900 K": [-92, -93, -97, null]}, "seebeck_coefficient_with_scattering_by_density_of_states_microvolt_per_K": {"300 K": [-76, -67, -23, null], "600 K": [-74, -71, -48, null], "900 K": [-71, -70, -59, null]}, "seebeck_coefficient_by_axis_microvolt_per_K": {"a": {"300 K": [-78, -83, -48, null], "600 K": [-74, -77, -80, null], "900 K": [-82, -83, -86, null]}, "b": {"300 K": [-85, -93, -60, null], "600 K": [-96, -98, -98, null], "900 K": [-106, -107, -108, null]}, "c": {"300 K": [-73, -87, -62, null], "600 K": [-83, -87, -100, null], "900 K": [-94, -96, -104, null]}}, "conductivity_over_relaxation_time_1e18_per_ohm_m_s": {"300 K": [1.6, 1.8, 6.1, null], "600 K": [4.1, 4.3, 6.7, null], "900 K": [7.7, 7.8, 9.4, null]}, "conductivity_over_relaxation_time_by_axis_1e18_per_ohm_m_s": {"a": {"300 K": [2.6, 3.0, 9.3, null], "600 K": [6.4, 6.6, 9.9, null], "900 K": [11, 11, 13, null]}, "b": {"300 K": [1.2, 1.3, 5.2, null], "600 K": [3.4, 3.5, 5.8, null], "900 K": [6.6, 6.8, 8.3, null]}, "c": {"300 K": [0.87, 0.99, 3.9, null], "600 K": [2.7, 2.8, 4.5, null], "900 K": [5.4, 5.5, 6.7, null]}}, "undoped_seebeck_coefficient_microvolt_per_K": {"300 K": -77, "600 K": -82, "900 K": -92}, "undoped_seebeck_coefficient_with_scattering_by_density_of_states_microvolt_per_K": {"300 K": -77, "600 K": -74, "900 K": -71}, "undoped_seebeck_coefficient_by_axis_microvolt_per_K": {"a": {"300 K": -77, "600 K": -74, "900 K": -82}, "b": {"300 K": -83, "600 K": -95, "900 K": -106}, "c": {"300 K": -70, "600 K": -82, "900 K": -94}}, "undoped_conductivity_over_relaxation_time_1e18_per_ohm_m_s": {"300 K": 1.5, "600 K": 4.1, "900 K": 7.6}, "undoped_conductivity_over_relaxation_time_by_axis_1e18_per_ohm_m_s": {"a": {"300 K": 2.6, "600 K": 6.3, "900 K": 11}, "b": {"300 K": 1.2, "600 K": 3.4, "900 K": 6.6}, "c": {"300 K": 0.86, "600 K": 2.6, "900 K": 5.4}}, "undoped_carriers_of_each_sign_per_cm3": {"300 K": 1.8e+19, "600 K": 5.9e+19, "900 K": 1.3e+20}, "fermi_level_above_the_conduction_band_bottom_eV": {"300 K": [0.06, 0.07, 0.19, null], "600 K": [0.12, 0.12, 0.19, null], "900 K": [0.18, 0.19, 0.23, null]}, "conductivity_mass_in_electron_masses": {"300 K": [0.36, 0.36, 0.46, null], "600 K": [0.45, 0.45, 0.49, null], "900 K": [0.52, 0.52, 0.54, null]}, "seebeck_mass_in_electron_masses": {"300 K": [0.33, 0.34, 0.4, null], "600 K": [0.39, 0.39, 0.42, null], "900 K": [0.44, 0.44, 0.46, null]}, "highest_power_factor_over_relaxation_time_1e10_W_per_m_K2_s": {"300 K": 1.9, "600 K": 5.9, "900 K": 11}, "doping_at_that_power_factor_per_cm3": {"300 K": 5e+19, "600 K": 2e+20, "900 K": 4e+20}, "seebeck_coefficient_at_that_power_factor_microvolt_per_K": {"300 K": -73, "600 K": -74, "900 K": -78}, "gap_of_these_bands_eV": 0.0}, "structure": {"cell": {"a": 2.997, "b": 10.918, "c": 4.344}, "sites": [["Cu", "4d", 0, 0.28, 0], ["Ge", "2a", 0, 0, 0.032], ["O", "2b", 0, 0.5, 0.3044], ["O", "4d", 0, 0.1342, 0.254]], "relaxed_in": "r²SCAN", "starting_structure": "a calculated one from the Open Quantum Materials Database"}, "ground_state": {"method": "r²SCAN", "program": "dft", "energy_above_hull_meV_per_atom": 200, "magnetic_order": "none"}, "notes_on_the_results": {"notes": ["The undoped crystal's own electrons and holes change the coefficient by 10 μV/K or more up to 10¹⁹ per cm³ at 300 K, up to 10²⁰ at 600 K and up to 10²⁰ at 900 K, and the second set's often at heavier doping and lower temperature too. Those values hang on the gap, and on giving electrons and holes the same relaxation time. r²SCAN can close a real gap. HSE06 gives these bands a gap of 1.30 eV.", "The bands have next to no gap or overlap, against a gap or overlap of under 0.05 eV without spin–orbit coupling. A narrow gap or an overlap can change much with the method, and these results with it.", "Within 0.3 eV of their bottom, the conduction bands have minima at Γ (one valley).", "If the real crystal has a gap, even HSE06 may leave it too narrow or closed, since the structure was relaxed without one, which can move the bonds that set it.", "A null Seebeck coefficient at one doping is where the Fermi level would lie over 0.5 eV beyond the gap, which wasn't calculated.", "The highest power factor is sought among the dopings of 10¹⁷ to 10²¹ per cm³ that give the coefficient the carriers' own sign, and leave the Fermi level within 0.5 eV of the gap. At 300, 600 and 900 K its coefficient is under 100 μV/K in size, so the carriers' own conduction of heat would leave a poor thermoelectric.", "The remaining notes are on the crystal's structure and ground state.", "Another structure of this formula, one built by analogy in space group P2_12_12_1, lies 30 meV per atom below the crystal."]}, "run_times": {"this_property": ["r²SCAN+SOC single point with band energies, 4 runs (6 atoms, 768 k-points): from 14 s (bands at 31 k-points) to 20 s (bands at 103 k-points) on 16 vCPUs (AMD EPYC), summing to 72 s.", "BoltzTraP2, band interpolation and Boltzmann transport (6 atoms, 12 bands, 211 irreducible k-points): 33 s on 4 vCPUs (AMD EPYC).", "BoltzTraP2, band interpolation and search for valleys (6 atoms, 12 bands, 211 irreducible k-points): 22 s on 4 vCPUs (AMD EPYC).", "Together these used 23 vCPU-minutes."]}}